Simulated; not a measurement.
{"formula": "Sc2Sb", "space_group": "P4/nmm", "property": "magnetic ground state among collinear orders", "method": {"name": "r²SCAN", "program": "dft", "known_error": "On metals with no moment on V to Ni or in an f shell in our tests, it told rightly whether a magnet has a net moment or is an antiferromagnet in 4 of 7, gave moments to 7 of 18 that have no magnetic order, and made weak magnets' moments several times too large."}, "notes": ["The moments are spins alone, and a site's is that within a sphere whose radius is about 0.4 of its atom's shortest bond.", "A label such as Sc1 counts that element's sites, in the structure's order.", "The values with spin–orbit coupling rest on a further run, with no atom moved and the spins started along c. All the others leave it out.", "The polarisation is averaged over about 0.1 eV.", "r²SCAN can give a metal moments that are too large, or that the real one lacks, and can choose the wrong order."], "caution": "Some of these results are doubtful; see the notes after them.", "values": {"magnetic_order": "ferromagnetic", "kind_of_order_is_decided_in_this_method": false, "net_moment_μB_per_formula_unit": 0.41, "magnetisation_T": 0.069, "site_moments_μB": {"Sc1": 0.32}, "spin_polarisation_at_fermi_level_percent": 11, "with_spin_orbit": {"sizes_of_spin_moments_μB": {"Sc": {"from": 0.02, "to": 0.31}}, "net_spin_moment_μB_per_formula_unit": 0.38}, "without_it_on_the_same_k_points": {"sizes_of_spin_moments_μB": {"Sc": {"from": 0.02, "to": 0.31}}, "net_spin_moment_μB_per_formula_unit": 0.38}, "list_of_orders": [{"order": "parallel spins", "energy_meV_per_magnetic_atom": 0}, {"order": "spins opposed in none of the Sc1–Sc1 pairs at 2.98 Å, none at 4.22 Å and all at 7.83 Å", "energy_meV_per_magnetic_atom": 1.3}, {"order": "spins opposed in 1/4 of the Sc1–Sc1 pairs at 2.98 Å, half at 4.22 Å and none at 7.83 Å", "energy_meV_per_magnetic_atom": 13.9}, {"order": "spins opposed in half of the Sc1–Sc1 pairs at 2.98 Å, all at 4.22 Å and none at 7.83 Å", "energy_meV_per_magnetic_atom": 19.8}]}, "structure": {"origin_choice": 2, "cell": {"a": 4.219, "c": 7.834}, "sites": [["Sc", "2a", 0.75, 0.25, 0], ["Sc", "2c", 0.25, 0.25, 0.3447], ["Sb", "2c", 0.25, 0.25, 0.72]], "relaxed_in": "r²SCAN", "starting_structure": "a measured one from the Crystallography Open Database"}, "ground_state": {"method": "r²SCAN", "program": "dft", "energy_above_hull_meV_per_atom": 0}, "notes_on_the_results": {"notes": ["By their coarse meshes of k-points, the list's energies can be several meV off.", "The magnetic order is undecided, since the lowest states are too close to rank with confidence. One of them has opposed spins and no net moment, and the values are for another.", "This is the lowest state found from ten collinear starts. The list's distances and energies, per magnetic atom, are from rougher runs with fewer k-points, on the structure relaxed from parallel spins. With the full k-points, and relaxed only where that promised a gain, the best other state lies 1.9 meV per magnetic atom higher. The list leaves out further states, from +20 up. The atoms that count as magnetic here are half of the Sc."]}}